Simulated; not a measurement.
{"formula": "RbEu(SO4)2", "space_group": "C2/c", "property": "effective masses", "method": {"name": "r²SCAN without spin–orbit coupling or phonons, as the bare bands' conductivity masses, averaged over each edge's carriers at 300 K", "program": "The DFT code and BoltzTraP2 26.3.1", "known_error": "We have no test on magnets or on bands as narrow as its electrons' and holes', whose masses depend strongly on the functional, and whose real carriers often hop as small polarons."}, "notes": ["A carrier's mass is the harmonic mean over directions.", "The distance to the next band is the least at one k-point, among the states within 0.1 eV of the edge.", "A density-of-states mass is that of one band with both spins which would hold as many carriers.", "Spin–orbit coupling on its heavy atoms can change the masses markedly.", "The moments are held in their order, which a real crystal may have lost at 300 K. Another order, even of nearly the same energy, can halve or double a heavy mass.", "Values are capped at 50 mₑ. A heavier mass is only rough, and the interpolation's noise can make it far too light.", "Coordinates of k are in the reciprocal axes of the conventional cell.", "The remaining notes are on the crystal's structure and ground state.", "r²SCAN puts Eu's filled 4f levels too high, which narrows the gap of a compound of divalent Eu or closes it, and its volume can be 5% too small. It also binds trivalent Eu too weakly, by about 0.6 eV for each Eu atom beyond its usual error, in our test against measurement.", "Beside the open 4f shell of trivalent Ce, Eu or Yb, the gap in r²SCAN usually opens at the 4f levels, and was 4 to 8 times too narrow in our tests on five oxides.", "r²SCAN can choose the wrong magnetic order, or give one to a crystal that really has none."], "caution": "Some of these results are doubtful; see the notes after them.", "structure": {"cell": {"a": 13.48, "b": 5.395, "c": 9.569, "beta": 102.47}, "sites": [["Rb", "4c", 0.25, 0.25, 0], ["Eu", "4e", 0, 0.1733, 0.25], ["S", "8f", 0.0867, 0.2655, 0.612], ["O", "8f", 0.0221, 0.1959, 0.9092], ["O", "8f", 0.1061, 0.4928, 0.1848], ["O", "8f", 0.1169, 0.2792, 0.4724], ["O", "8f", 0.1443, 0.0654, 0.7017]], "relaxed_in": "r²SCAN", "starting_structure": "a calculated one from the Materials Project"}, "values": {"electron_mass_mₑ": 16, "electron_masses_by_direction_mₑ": {"along c": 8.1, "along b": 15, "normal to the bc plane": "over 50"}, "electron_density_of_states_mass_mₑ": 8.5, "effective_density_of_conduction_states_at_300_K_per_cm3": 6.2e+20, "conduction_bottom_at": "zone-boundary point k = (0.5, 0.5, 0)", "distance_to_the_next_conduction_band_of_its_spin_eV": 0.0, "distance_to_the_conduction_bottom_of_the_other_spin_eV": 3.99, "hole_mass_mₑ": 14, "hole_masses_by_direction_mₑ": {"along c": 7.4, "along b": 16, "normal to the bc plane": "over 50"}, "hole_density_of_states_mass_mₑ": 11, "effective_density_of_valence_states_at_300_K_per_cm3": 9.7e+20, "valence_top_at": "near k = (1, 0.22, 0)", "distance_to_the_next_valence_band_of_its_spin_eV": 0.0, "distance_to_the_valence_top_of_the_other_spin_eV": 0.05}, "ground_state": {"method": "r²SCAN", "program": "dft", "energy_above_hull_meV_per_atom": 0, "magnetic_order": "ferromagnetic", "kind_of_order_is_decided_in_this_method": false}, "notes_on_the_results": {"notes": ["Electrons, whose edge lies at the zone-boundary point k = (0.5, 0.5, 0): 8.12 mₑ along c, 15.0 along b and 630 normal to the bc plane, with a harmonic mean of 15.7. Their density-of-states mass, that of one band with both spins which would hold as many carriers as all their valleys do, is 8.50 mₑ. At the edge's own wavevector, the next band of its spin lies 0.13 eV higher. Among the states within 0.1 eV of the edge, that vertical distance falls to zero. The other spin's edge lies about 3.99 eV higher.", "Holes, whose edge lies at a point near k = (1, 0.22, 0): 7.40 mₑ along c, 15.6 along b and 58 normal to the bc plane, with a harmonic mean of 13.9. Their density-of-states mass, that of one band with both spins which would hold as many carriers as all their valleys do, is 11.5 mₑ. At the edge's own wavevector, the next band of its spin lies 0.05 eV lower. Among the states within 0.1 eV of the edge, that vertical distance falls to zero. The other spin's edge lies about 0.05 eV lower.", "HSE06 puts the valence top at Γ, so the holes' masses may differ from these.", "The gap of these bands, 0.51 eV, is well under HSE06's, 2.88, so their edges may be other states than the real ones, or have other shapes.", "The remaining notes are on the crystal's structure and ground state.", "Learned potentials relaxed some other structures of this formula and put them higher, and DFT didn't calculate them, so one may still be lower.", "Its Eu has a moment of about 6 μB, which marks it as trivalent, or nearly so. The real trivalent ion has no moment in its ground state, since its orbital moment, which is left out here, cancels its spin. r²SCAN also puts its one empty majority-spin 4f level at or just above the Fermi level, which closes any real gap or makes it far too narrow.", "The magnetic order is undecided, since the lowest states are too close to rank with confidence."]}, "run_times": {"this_property": ["r²SCAN single point with band energies, 5 runs (24 atoms, 120 k-points, spin-polarised): from 16 s (bands at 1 k-point) to 89 s (bands at 296 k-points) on 16 vCPUs (AMD EPYC), summing to 4.8 min.", "BoltzTraP2, band interpolation and Boltzmann transport (24 atoms, 22 bands, 313 irreducible k-points): 8 s on 4 vCPUs (AMD EPYC).", "Together these used 77 vCPU-minutes."]}}